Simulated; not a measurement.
{"formula": "TlCdPuCl6", "space_group": "P-31c", "property": "effective masses", "method": {"name": "r²SCAN+rVV10 without spin–orbit coupling or phonons, as the bare bands' conductivity masses, averaged over each edge's carriers at 300 K", "program": "The DFT code and BoltzTraP2 26.3.1"}, "notes": ["A carrier's mass is the harmonic mean over directions.", "The distance to the next band is the least at one k-point, among the states within 0.1 eV of the edge.", "The masses are averaged over magnetic domains.", "A density-of-states mass is that of one band with both spins which would hold as many carriers.", "The moments are held in their order, which a real crystal may have lost at 300 K. Another order, even of nearly the same energy, can halve or double a heavy mass.", "Values are capped at 50 mₑ. A heavier mass is only rough, and the interpolation's noise can make it far too light.", "In reality an actinide's 5f bands are much changed by spin–orbit coupling and by correlation, which are left out, so the figures for any edge that is made of them are only a rough guide.", "The remaining notes are on the crystal's structure and ground state.", "A partly filled 5f shell has several states in r²SCAN, and a calculation can end in one that is up to 0.1 eV per atom above the lowest, with another gap and another ranking of the magnetic orders.", "r²SCAN puts the filled 5f levels of plutonium too high and the empty ones too low, so the real gap may be much wider than r²SCAN's, as it was by 1.5 to 2 eV in our tests of three dioxides.", "With spin–orbit coupling a gap in r²SCAN+rVV10 is usually too narrow, so it needn't be nearer the real one than the gap without.", "r²SCAN+rVV10 can choose the wrong magnetic order, or give one to a crystal that really has none."], "caution": "Some of these results are doubtful; see the notes after them.", "values": {"electron_mass_mₑ": "over 50", "electron_masses_by_direction_mₑ": {"in the ab plane": "over 50", "along c": "over 50"}, "electron_density_of_states_mass_mₑ": 15, "effective_density_of_conduction_states_at_300_K_per_cm3": 1.5e+21, "conduction_bottom_at": "M", "distance_to_the_next_conduction_band_of_its_spin_eV": 0.0, "distance_to_the_conduction_bottom_of_the_other_spin_eV": 1.51, "hole_mass_mₑ": "over 50", "hole_masses_by_direction_mₑ": {"in the ab plane": "over 50", "along c": "over 50"}, "hole_density_of_states_mass_mₑ": 24, "effective_density_of_valence_states_at_300_K_per_cm3": 3e+21, "valence_top_at": "L", "distance_to_the_next_valence_band_of_its_spin_eV": 0.0, "distance_to_the_valence_top_of_the_other_spin_eV": 1.53}, "structure": {"cell": {"a": 7.004, "c": 13.148}, "sites": [["Tl", "2b", 0, 0, 0], ["Cd", "2c", "1/3", "2/3", 0.25], ["Pu", "2d", "2/3", "1/3", 0.25], ["Cl", "12i", 0.0104, 0.3778, 0.1344]], "relaxed_in": "r²SCAN+rVV10", "starting_structure": "a calculated one from the Alexandria database"}, "ground_state": {"method": "r²SCAN+rVV10", "program": "dft", "energy_above_hull_meV_per_atom": 68, "magnetic_order": "ferromagnetic", "kind_of_order_is_decided_in_this_method": false}, "notes_on_the_results": {"notes": ["Electrons, whose edge lies at M: 87 mₑ in the ab plane and 260 along c, with a harmonic mean of 110. Their density-of-states mass, that of one band with both spins which would hold as many carriers as all their valleys do, is 15.0 mₑ. At the edge's own wavevector, the next band of its spin lies 0.02 eV higher. Among the states within 0.1 eV of the edge, that vertical distance falls to zero. The other spin's edge lies about 1.51 eV higher.", "The valence band comes within 0.02 eV of its top at M too.", "Holes, whose edge lies at L: 1900 mₑ in the ab plane and 2300 along c, with a harmonic mean of 2000. Their band comes within 0.02 eV of that edge at M, where the gap counts as direct. Their density-of-states mass, that of one band with both spins which would hold as many carriers as all their valleys do, is 24.1 mₑ. Two bands of one spin meet at the edge, to within 5 meV. The other spin's edge lies about 1.53 eV lower.", "The gap of these bands, 1.11 eV, is well under HSE06's, 3.61, so their edges may be other states than the real ones, or have other shapes.", "The interpolation failed our checks on a uniform k-mesh of 108 points, so these masses are from one of 288, with any finer points near the band edges.", "The remaining notes are on the crystal's structure and ground state.", "The ground state's moments on plutonium are the spins alone, without the orbital moments that spin–orbit coupling brings. The real moments on plutonium, and their order, may be quite different, or they may vanish.", "The magnetic order is undecided, since the lowest states are too close to rank with confidence. The spins lie 7.0 Å or more apart and hardly couple, so they would be paramagnetic at all but the lowest temperatures.", "A distortion to a lower symmetry strains the crystal by up to 0.4% and shifts atoms by up to 0.03 Å, which is averaged out in the structure that is given."], "on_the_method": {"known_error": "We have no test on magnets or on bands as narrow as its electrons' and holes', whose masses depend strongly on the functional, and whose real carriers often hop as small polarons."}}, "run_times": {"this_property": ["r²SCAN+rVV10 single point with band energies, 10 runs (18 atoms, 75 k-points, spin-polarised): from 47 s (bands at 1 k-point) to 8.4 min (bands at 320 k-points) on 16 vCPUs, summing to 39 min.", "BoltzTraP2, band interpolation and Boltzmann transport, 2 runs (18 atoms, 10 bands): 4 s (84 irreducible k-points) and 6 s (34 irreducible k-points) on 4 vCPUs (Intel Xeon).", "Together these used 10 vCPU-hours."]}}